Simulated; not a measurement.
{"formula": "Na2Al2SnS6", "space_group": "C2/m", "property": "Bader charges", "method": {"name": "r²SCAN, with Bader's analysis of the density", "program": "our DFT code", "known_error": "In our tests on over 100 crystals, our DFT code's and VASP's mean charges of an element differed by 0.01 e in the median, and by about 0.3 e at most, in perchlorates, where our DFT code's match a calculation with all the electrons."}, "notes": ["A Bader charge is not an oxidation state: in a salt it's usually smaller, and in an alloy it also counts how the atoms share the space.", "Our own script averages the atoms' charges, and gives any maximum of the density on a bond between two like atoms of a non-metal or metalloid to those atoms.", "The values leave out spin–orbit coupling.", "The remaining notes are on the crystal's structure and ground state.", "The gap in r²SCAN is typically 20 to 30% too narrow, by our tests."], "structure": {"cell": {"a": 6.175, "b": 10.771, "c": 7.042, "beta": 106.55}, "sites": [["Na", "4g", 0, 0.1632, 0], ["Al", "4h", 0, 0.331, 0.5], ["Sn", "2c", 0, 0, 0.5], ["S", "4i", 0.2799, 0, 0.2982], ["S", "8j", 0.2381, 0.174, 0.7036]], "relaxed_in": "r²SCAN", "starting_structure": "a calculated one from the Alexandria database"}, "values": {"mean_charges_e": {"Na": 0.87, "Al": 2.36, "Sn": 1.74, "S": -1.37}, "mean_basin_volumes_Å3": {"Na": 9.5, "Al": 4.7, "Sn": 14.0, "S": 30.1}}, "ground_state": {"method": "r²SCAN", "program": "our DFT code", "energy_above_hull_meV_per_atom": 18, "magnetic_order": "none"}, "run_times": {"this_property": ["Our DFT code, r²SCAN single point with Bader charges (11 atoms, 180 k-points): 29 s on 4 vCPUs (Intel Xeon)."]}}